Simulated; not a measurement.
{"formula": "YAsP4", "space_group": "P2_1/m", "property": "phonon spectrum", "method": {"name": "harmonic phonons by finite displacements in r²SCAN", "program": "The DFT code for the forces and phonopy 4.13 for the interpolation, with our own scripts for the force constants and sums", "known_error": "In our tests of r²SCAN on insulators without moments, the highest optical frequency at Γ, without any longitudinal shift, was typically 1.3% from the measured one (91 crystals) and the entropy at 298 K 1.2% (62), with nine in ten within about 6 and 4%, but one soft polar mode was 30% too low."}, "notes": ["The force constants are from frozen waves at 8 distinct wavevectors, on a superlattice that is at least 10 Å across.", "The LO–TO splitting is from Born charges and ε∞ found by perturbation theory with r²SCAN.", "The sums over the modes are given whether or not the crystal survives to each temperature, and leave out anharmonicity and thermal expansion.", "An instability between the calculated wavevectors could be missed, as could a weak one to a uniform strain.", "The Debye temperature is that of a Debye spectrum with the same mean frequency, and can lie far from the usual one, which rests on the sound waves.", "The dispersion's lines are in the reciprocal axes of the conventional cell, and run from Γ up to the wave that doubles the primitive cell. A point with * is interpolated, which is least sure for the lowest branches, and can make a real mode imaginary. At ζ = 0 the longitudinal modes have their shift for that direction.", "Wavevectors q are in the reciprocal axes of the conventional cell."], "caution": "The crystal's structure or ground state is in some doubt; see the notes after the results.", "structure": {"cell": {"a": 5.004, "b": 9.553, "c": 5.418, "beta": 101.84}, "sites": [["Y", "2e", 0.014, 0.25, 0.1562], ["As", "2e", 0.7368, 0.25, 0.6109], ["P", "4f", 0.2887, 0.0255, 0.9042], ["P", "4f", 0.3827, 0.0886, 0.5481]], "relaxed_in": "r²SCAN", "starting_structure": "a calculated one, made by putting other elements into a structure from the Materials Project or the Crystallography Open Database and relaxing it with the learned potential PET-OMat"}, "values": {"has_imaginary_modes": false, "highest_frequency_cm-1": 495, "optical_frequencies_at_gamma_cm-1": [93, 100, 112, 116, 122, 125, 148, 149, 154, 156, 173, 190, 190, 212, 222, 223, 240, 254, 255, 282, 287, 338, 348, 355, 376, 436, 442, 458, 466, 467, 467, 482, 495], "frequencies_at_zone_boundary_cm-1": {"q = (0, 1/2, 0)": [53, 53, 59, 59, 100, 100, 125, 125, 139, 139, 141, 141, 166, 166, 192, 192, 222, 222, 236, 236, 251, 251, 284, 284, 344, 344, 365, 365, 439, 439, 462, 462, 467, 467, 488, 488], "q = (1/2, 0, 0)": [72, 80, 92, 96, 98, 109, 110, 113, 120, 123, 143, 151, 165, 178, 181, 185, 200, 221, 235, 250, 257, 257, 272, 301, 340, 346, 357, 379, 436, 436, 458, 465, 468, 476, 482, 495], "q = (1/2, 1/2, 1/2)": [80, 80, 103, 103, 119, 119, 122, 122, 131, 131, 151, 151, 164, 164, 183, 183, 209, 209, 249, 249, 264, 264, 274, 274, 339, 339, 366, 366, 438, 438, 466, 466, 470, 470, 478, 478], "q = (1/2, 0, 1/2)": [81, 81, 94, 101, 105, 107, 118, 123, 139, 146, 151, 153, 155, 163, 179, 198, 199, 219, 247, 254, 258, 263, 265, 287, 338, 342, 355, 379, 438, 439, 463, 466, 471, 471, 472, 486], "q = (0, 0, 1/2)": [83, 83, 98, 104, 106, 106, 130, 132, 136, 137, 144, 154, 163, 164, 164, 192, 208, 227, 239, 247, 253, 257, 276, 287, 337, 343, 353, 375, 441, 443, 461, 468, 470, 470, 473, 485], "q = (1/2, 1/2, 0)": [84, 84, 93, 93, 103, 103, 114, 114, 133, 133, 142, 142, 170, 170, 178, 178, 214, 214, 234, 234, 260, 260, 288, 288, 343, 343, 367, 367, 436, 436, 462, 462, 473, 473, 487, 487], "q = (0, 1/2, 1/2)": [89, 89, 100, 100, 113, 113, 129, 129, 132, 132, 149, 149, 161, 161, 184, 184, 215, 215, 249, 249, 251, 251, 279, 279, 339, 339, 363, 363, 442, 442, 465, 465, 470, 470, 477, 477]}, "dispersion_cm-1": {"(ζ, 0, 0)": {"ζ = 0": [0, 0, 0, 93, 100, 112, 116, 122, 128, 149, 154, 156, 158, 176, 190, 191, 212, 222, 223, 240, 255, 256, 282, 287, 338, 348, 355, 376, 436, 442, 458, 466, 467, 469, 482, 495], "ζ = 1/4*": [51, 55, 79, 94, 97, 99, 115, 116, 126, 132, 151, 152, 166, 171, 183, 196, 207, 217, 228, 251, 252, 257, 277, 295, 339, 347, 356, 378, 436, 439, 458, 465, 467, 473, 482, 495], "ζ = 1/2": [72, 80, 92, 96, 98, 109, 110, 113, 120, 123, 143, 151, 165, 178, 181, 185, 200, 221, 235, 250, 257, 257, 272, 301, 340, 346, 357, 379, 436, 436, 458, 465, 468, 476, 482, 495]}, "(0, ζ, 0)": {"ζ = 0": [0, 0, 0, 93, 100, 113, 116, 122, 125, 148, 149, 154, 156, 173, 190, 190, 212, 222, 236, 240, 254, 255, 282, 287, 340, 348, 355, 376, 436, 442, 458, 466, 467, 467, 482, 495], "ζ = 1/4*": [27, 30, 54, 79, 85, 118, 122, 125, 130, 140, 147, 151, 155, 174, 191, 191, 217, 221, 234, 244, 249, 255, 282, 286, 341, 347, 357, 373, 437, 441, 459, 465, 467, 467, 483, 493], "ζ = 1/2": [53, 53, 59, 59, 100, 100, 125, 125, 139, 139, 141, 141, 166, 166, 192, 192, 222, 222, 236, 236, 251, 251, 284, 284, 344, 344, 365, 365, 439, 439, 462, 462, 467, 467, 488, 488]}, "(0, 0, ζ)": {"ζ = 0": [0, 0, 0, 93, 100, 112, 116, 122, 125, 148, 149, 154, 156, 174, 190, 193, 212, 222, 223, 240, 255, 258, 282, 287, 338, 348, 355, 376, 436, 442, 458, 466, 467, 470, 482, 495], "ζ = 1/4*": [50, 53, 87, 96, 101, 113, 116, 124, 133, 142, 146, 150, 159, 176, 180, 189, 214, 227, 228, 244, 253, 263, 279, 283, 337, 345, 354, 376, 439, 443, 460, 465, 466, 473, 477, 491], "ζ = 1/2": [83, 83, 98, 104, 106, 106, 130, 132, 136, 137, 144, 154, 163, 164, 164, 192, 208, 227, 239, 247, 253, 257, 276, 287, 337, 343, 353, 375, 441, 443, 461, 468, 470, 470, 473, 485]}}, "density_of_states": {"bin_width_cm-1": 25, "percent_of_modes": [0, 1, 2, 8, 10, 11, 7, 5, 5, 5, 7, 5, 0, 6, 4, 1, 0, 6, 12, 5]}, "mean_frequency_cm-1": 254, "mean_frequency_by_element_cm-1": {"Y": 141, "As": 164, "P": 305}, "debye_temperature_of_the_mean_frequency_K": 488, "widest_gap_cm-1": 55, "branch_groups": [{"branches": 24, "range_cm-1": [0, 301], "kinetic_energy_percent": {"P": 53, "Y": 25, "As": 22}}, {"branches": 4, "range_cm-1": [336, 380], "kinetic_energy_percent": {"P": 80, "As": 19}}, {"branches": 2, "range_cm-1": [435, 443], "kinetic_energy_percent": {"P": 100}}, {"branches": 6, "range_cm-1": [458, 495], "kinetic_energy_percent": {"P": 100}}], "zero_point_energy_meV_per_atom": 47.3, "vibrational_free_energy_meV_per_atom": {"50 K": 47, "100 K": 45, "200 K": 32, "298 K": 9, "600 K": -99, "1000 K": -300}, "vibrational_entropy_J_per_K_mol_atoms": {"50 K": 1.9, "100 K": 7.3, "200 K": 17.7, "298 K": 25.7, "600 K": 41.8, "1000 K": 54.3}, "isochoric_heat_capacity_J_per_K_mol_atoms": {"50 K": 4.5, "100 K": 11.2, "200 K": 18.6, "298 K": 21.5, "600 K": 24.0, "1000 K": 24.6}, "isochoric_specific_heat_at_298_K_J_per_g_K": 0.449, "mean_on_site_force_constant_N_per_m": {"Y": 119, "As": 153, "P": 202}, "rms_displacement_along_one_axis_at_298_K_Å": {"Y": 0.081, "As": 0.086, "P": 0.084}, "rms_displacement_along_one_axis_at_0_K_Å": {"Y": 0.039, "As": 0.042, "P": 0.049}, "rms_displacement_by_axis_at_298_K_Å": {"Y": {"a": 0.089, "b": 0.079, "c": 0.075}, "As": {"a": 0.089, "b": 0.083, "c": 0.084}, "P": {"a": 0.086, "b": 0.083, "c": 0.081}}}, "ground_state": {"method": "r²SCAN", "program": "dft", "energy_above_hull_meV_per_atom": 15, "magnetic_order": "none"}, "notes_on_the_results": {"notes": ["The optical frequencies at Γ are without the shift of the longitudinal modes, which takes none above the highest.", "The zone's boundary is listed only where a wave doubles the cell. The softest mode there has 38% of its kinetic energy on P, 32% on As and 30% on Y. As moves furthest.", "The remaining notes are on the crystal's structure and ground state.", "In r²SCAN, a gap as narrow as this crystal's is often half the real one, or less."]}, "run_times": {"this_property": ["r²SCAN single point, 87 runs: from 11 s (12 atoms, 256 k-points) to 43 s (24 atoms, 128 k-points) on 16 vCPUs (AMD EPYC), summing to 41 min.", "r²SCAN DFPT permittivity and Born charges with their ground state (12 atoms, 108 k-points, further k-points of its own for the field's response): 53 s on 16 vCPUs (AMD EPYC).", "phonopy, phonon spectrum and thermal properties from given force constants (12 atoms): 5 s on 4 vCPUs (Intel Xeon).", "phonopy, phonon density of states from given force constants (12 atoms): 2 s on 4 vCPUs (Intel Xeon).", "phonopy, phonon dispersion from given force constants (12 atoms): 1 s on 4 vCPUs (Intel Xeon).", "Together these used 11 vCPU-hours."]}}